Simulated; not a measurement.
{"formula": "Ba2AgAu3Zn4", "space_group": "P-4m2", "property": "Bader charges", "method": {"name": "r²SCAN, with Bader's analysis of the density", "program": "our DFT code", "known_error": "In our tests on over 100 crystals, our DFT code's and VASP's mean charges of an element differed by 0.01 e in the median, and by about 0.3 e at most, in perchlorates, where our DFT code's match a calculation with all the electrons."}, "notes": ["Sites are numbered by element in the order of the structure's list, and are given only where an element's atoms differ by 0.05 e or more.", "A Bader charge is not an oxidation state: in a salt it's usually smaller, and in an alloy it also counts how the atoms share the space.", "Our own script averages the atoms' charges, and gives any maximum of the density on a bond between two like atoms of a non-metal or metalloid to those atoms.", "Electrons between the atoms, as in an electride, count as an atom's unless the density has a maximum there.", "The values leave out spin–orbit coupling."], "values": {"mean_charges_e": {"Ba": 1.32, "Ag": -0.43, "Au": -1.02, "Zn": 0.22}, "charges_of_unlike_sites_e": {"Au1": -0.9, "Au2": -1.09, "Zn1": 0.25, "Zn2": 0.25, "Zn3": 0.18}, "mean_basin_volumes_Å3": {"Ba": 26.1, "Ag": 23.1, "Au": 28.4, "Zn": 16.7}}, "structure": {"cell": {"a": 4.723, "c": 10.179}, "sites": [["Ba", "2g", 0, 0.5, 0.2491], ["Ag", "1a", 0, 0, 0], ["Au", "1b", 0.5, 0.5, 0], ["Au", "2g", 0, 0.5, 0.6206], ["Zn", "1c", 0.5, 0.5, 0.5], ["Zn", "1d", 0, 0, 0.5], ["Zn", "2g", 0, 0.5, 0.8807]], "relaxed_in": "r²SCAN", "starting_structure": "a calculated one from the Alexandria database"}, "ground_state": {"method": "r²SCAN", "program": "our DFT code", "energy_above_hull_meV_per_atom": 18, "magnetic_order": "none"}, "run_times": {"this_property": ["Our DFT code, r²SCAN single point with Bader charges (10 atoms, 384 k-points): 50 s on 4 vCPUs (AMD EPYC)."]}}